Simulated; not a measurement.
{"formula": "La2Ti2O5S2", "space_group": "I4/mmm", "property": "band gap under pressure", "method": {"name": "r²SCAN, from cells of slightly less and more volume with the shape and atoms relaxed, at 0 K", "program": "dft", "known_error": "In our tests of r²SCAN on nine mostly stiff crystals without moments, the gap's dE/d ln V was on average 1.0 eV from the measured one and its dE/dP 7 meV per GPa, though a soft crystal's error per GPa can be many times that."}, "notes": ["The remaining notes are on the crystal's structure and ground state.", "The gap in r²SCAN is typically 20 to 30% too narrow, by our tests."], "caution": "Some of these results are doubtful; see the notes after them.", "structure": {"cell": {"a": 3.895, "c": 23.469}, "sites": [["La", "4e", 0, 0, 0.3356], ["Ti", "4e", 0, 0, 0.0763], ["O", "2a", 0, 0, 0], ["O", "8g", 0, 0.5, 0.0942], ["S", "4e", 0, 0, 0.2019]], "relaxed_in": "r²SCAN", "starting_structure": "a calculated one from the Alexandria database"}, "values": {"gap_slope_with_pressure_meV_per_GPa": 7.4, "gap_slope_with_log_volume_eV": -0.9, "least_direct_gap_slope_with_log_volume_eV": -0.9, "hydrostatic_bulk_modulus_GPa": 122}, "ground_state": {"method": "r²SCAN", "program": "dft", "energy_above_hull_meV_per_atom": 6, "band_gap_eV": 1.26, "magnetic_order": "none"}, "notes_on_the_results": {"notes": ["With 2% less and more volume (steps of 0.02 in ln V), and the shape and atoms relaxed, the pressure changes by +2.62 and −2.25 GPa, which is a bulk modulus of 122 GPa. Each 1% of volume changes a by 0.22% and c by 0.56%.", "The r²SCAN gap changes by +20 meV when squeezed and by −16 meV when stretched, so dE/d ln V is −0.90 eV and dE/dP is 7.4 meV per GPa.", "The gap stays direct, so the least direct gap has nearly the same slope.", "Its elastic constants didn't settle whether the structure is mechanically stable, and these results are for it with its symmetry kept.", "A slope of under 1 eV in the volume is within the method's error, so even its sign is unsure."]}, "run_times": {"this_property": ["r²SCAN relaxation in a fixed cell, 5 runs (11 atoms, 200 k-points): from 9 s (3 steps) to 14 s (6 steps) on 16 vCPUs (AMD EPYC), summing to 54 s.", "r²SCAN relaxation in a fixed cell, 2 runs (11 atoms, 200 k-points, 4 steps): 26 to 29 s each on 4 vCPUs (AMD EPYC).", "r²SCAN single point with band energies, 3 runs (11 atoms, 49 k-points, bands at 29 k-points): 10 to 11 s each on 4 vCPUs (AMD EPYC), summing to 31 s.", "Together these used 20 vCPU-minutes."]}}